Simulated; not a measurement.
{"series": "Fluorite oxides with 2 Ho on cation sites and 1 anion vacancy, in a cell of 32 formula units, stress-free", "what_changes": "the host", "about": "These values are gathered from the members' own records, and the series may have further members that aren't given here. A pair of members is compared in the methods that have both. The methods disagree on it if two put it in opposite orders, each by more than any stated margin, and it's otherwise too close to tell if one is within that margin. Signs are counted likewise. A percentage is null where the mean size is within the margin. Agreement between methods doesn't show that they're right.", "quantities": [{"quantity": "the monoclinic (P2₁/c) phase's energy over the polar phase's, in meV per formula unit", "methods_and_checks": ["DFT, from structures that the learned potential PET-MAD proposed. Each semilocal functional has its own relaxations, and any other method is a single point on those of r²SCAN+rVV10. The nearest checks against measurements follow, for r²SCAN+rVV10. The tetragonal phase's energy over the monoclinic's at 0 K, against the heats of that change in hot HfO2 and ZrO2: 28% too high on 2 values (mark 30%); the change is 98% off. This missed our marks. Whether the dopants with which one lab found a high remanent polarisation (Y, La, Sr, Ba, Nd, Sm and Er) favour polar over monoclinic HfO2, at 6.25%, more than those with a low one (Al, Ga, In, Mg, Co and Ni): 42 of 42 pairs go the right way. This met our marks. The order within either group wasn't tested. Which way HfO2's phases move with more Y, Sr, Ba, Mg or Ce, against experiment: 5 of 6 go the right way. This met our marks. The wrong one is Mg's."], "members": [{"member": "Hf0.5Zr0.5O2", "r²SCAN+rVV10": -28.7, "r²SCAN": -46.5, "PBEsol": -46.5, "LDA": -33.0, "HSE06": -58.6}, {"member": "HfO2", "r²SCAN+rVV10": -34.0, "r²SCAN": -52.3, "PBEsol": -50.9, "LDA": -38.5, "HSE06": -62.3}, {"member": "ZrO2", "r²SCAN+rVV10": -25.8, "r²SCAN": -42.8, "PBEsol": -44.2, "LDA": -29.9, "HSE06": -57.0}], "agreement": {"margin": 2.0, "all methods": {"on_each_member's_sign": {"agree": 3, "disagree": 0}, "on_each_pair's_order": {"agree": 2, "disagree": 0, "too_close_to_tell": 1}}, "r²SCAN against r²SCAN+rVV10": {"on_each_member's_sign": {"agree": 3, "disagree": 0}, "on_each_pair's_order": {"agree": 3, "disagree": 0}, "mean_difference": -17.7, "mean_absolute_difference_as_percent_of_the_mean_size": 60.0, "mean_absolute_difference_in_changes_between_members_as_percent_of_their_mean_size": 15.9}, "PBEsol against r²SCAN+rVV10": {"on_each_member's_sign": {"agree": 3, "disagree": 0}, "on_each_pair's_order": {"agree": 3, "disagree": 0}, "mean_difference": -17.7, "mean_absolute_difference_as_percent_of_the_mean_size": 60.0, "mean_absolute_difference_in_changes_between_members_as_percent_of_their_mean_size": 18.3}, "LDA against r²SCAN+rVV10": {"on_each_member's_sign": {"agree": 3, "disagree": 0}, "on_each_pair's_order": {"agree": 3, "disagree": 0}, "mean_difference": -4.3, "mean_absolute_difference_as_percent_of_the_mean_size": 14.6, "mean_absolute_difference_in_changes_between_members_as_percent_of_their_mean_size": 4.9}, "HSE06 against r²SCAN+rVV10": {"on_each_member's_sign": {"agree": 3, "disagree": 0}, "on_each_pair's_order": {"agree": 2, "disagree": 0, "too_close_to_tell": 1}, "mean_difference": -29.8, "mean_absolute_difference_as_percent_of_the_mean_size": 101.0, "mean_absolute_difference_in_changes_between_members_as_percent_of_their_mean_size": 35.4}}}, {"quantity": "the tetragonal (P4₂/nmc) phase's energy over the polar phase's, in meV per formula unit", "methods_and_checks": ["DFT, from structures that the learned potential PET-MAD proposed. Each semilocal functional has its own relaxations, and any other method is a single point on those of r²SCAN+rVV10. The nearest checks against measurements follow, for r²SCAN+rVV10. The tetragonal phase's energy over the monoclinic's at 0 K, against the heats of that change in hot HfO2 and ZrO2: 28% too high on 2 values (mark 30%); the change is 98% off. This missed our marks. Whether the dopants with which one lab found a high remanent polarisation (Y, La, Sr, Ba, Nd, Sm and Er) favour polar over monoclinic HfO2, at 6.25%, more than those with a low one (Al, Ga, In, Mg, Co and Ni): 42 of 42 pairs go the right way. This met our marks. The order within either group wasn't tested. Which way HfO2's phases move with more Y, Sr, Ba, Mg or Ce, against experiment: 5 of 6 go the right way. This met our marks. The wrong one is Mg's."], "members": [{"member": "Hf0.5Zr0.5O2", "r²SCAN+rVV10": 19.3, "r²SCAN": 24.9, "PBEsol": 18.3, "LDA": 2.0, "HSE06": 22.7}, {"member": "HfO2", "note": "Its own record lists a doubt. Of the Hf and Zr that could have eight bonds in the tetragonal cell, fewer keep them in r²SCAN (61%) than in r²SCAN+rVV10 (99%). So that cell has distorted there, and part of the difference between the functionals is one of structure.", "r²SCAN+rVV10": 40.8, "PBEsol": 37.7, "LDA": 26.1, "HSE06": 39.0}, {"member": "ZrO2", "r²SCAN+rVV10": -2.8, "r²SCAN": 3.9, "PBEsol": -2.1, "LDA": -22.4, "HSE06": 4.5}]}, {"quantity": "the polar phase's gap, in eV", "methods_and_checks": ["DFT, from structures that the learned potential PET-MAD proposed. Each semilocal functional has its own relaxations, and any other method is a single point on those of r²SCAN+rVV10. The gap counts a defect's level. The nearest checks against measurements follow. The HSE06 gap, against a film of Hf0.5Zr0.5O2: 6% too high on 1 value (mark 10%). This met our marks."], "members": [{"member": "Hf0.5Zr0.5O2", "r²SCAN+rVV10": 3.77, "r²SCAN": 3.85, "PBEsol": 3.38, "LDA": 3.34, "HSE06": 4.88}, {"member": "HfO2", "r²SCAN+rVV10": 3.8, "r²SCAN": 3.89, "PBEsol": 3.41, "LDA": 3.36, "HSE06": 4.92}, {"member": "ZrO2", "r²SCAN+rVV10": 3.72, "r²SCAN": 3.79, "PBEsol": 3.33, "LDA": 3.3, "HSE06": 4.82}], "agreement": {"margin": 0.03, "all methods": {"on_each_member's_sign": {"agree": 3, "disagree": 0}, "on_each_pair's_order": {"agree": 2, "disagree": 0, "too_close_to_tell": 1}}, "r²SCAN against r²SCAN+rVV10": {"on_each_member's_sign": {"agree": 3, "disagree": 0}, "on_each_pair's_order": {"agree": 2, "disagree": 0, "too_close_to_tell": 1}, "mean_difference": 0.08, "mean_absolute_difference_as_percent_of_the_mean_size": 2.1, "mean_absolute_difference_in_changes_between_members_as_percent_of_their_mean_size": 25.0}, "PBEsol against r²SCAN+rVV10": {"on_each_member's_sign": {"agree": 3, "disagree": 0}, "on_each_pair's_order": {"agree": 2, "disagree": 0, "too_close_to_tell": 1}, "mean_difference": -0.39, "mean_absolute_difference_as_percent_of_the_mean_size": 10.4, "mean_absolute_difference_in_changes_between_members_as_percent_of_their_mean_size": 0.0}, "LDA against r²SCAN+rVV10": {"on_each_member's_sign": {"agree": 3, "disagree": 0}, "on_each_pair's_order": {"agree": 2, "disagree": 0, "too_close_to_tell": 1}, "mean_difference": -0.43, "mean_absolute_difference_as_percent_of_the_mean_size": 11.4, "mean_absolute_difference_in_changes_between_members_as_percent_of_their_mean_size": 25.0}, "HSE06 against r²SCAN+rVV10": {"on_each_member's_sign": {"agree": 3, "disagree": 0}, "on_each_pair's_order": {"agree": 2, "disagree": 0, "too_close_to_tell": 1}, "mean_difference": 1.11, "mean_absolute_difference_as_percent_of_the_mean_size": 29.5, "mean_absolute_difference_in_changes_between_members_as_percent_of_their_mean_size": 25.0}}}, {"quantity": "the barrier to uniform reversal by the tetragonal structure, in meV per formula unit", "methods_and_checks": ["DFT, from structures that the learned potential PET-MAD proposed. Each semilocal functional has its own relaxations, and any other method is a single point on those of r²SCAN+rVV10. A barrier is its top over the starting state, so it leaves out the larger climb from any lower structure on the way. Barriers have no measured values. The nearest checks against measurements follow, for r²SCAN+rVV10. The steepest slope of a uniform reversal's energy against its polarisation, on the route where it's least, against the coercive fields along c of (111) HfO2 films with Ce, Y or Zr: 7.7 times as large on 5 values (mark 50%). This missed our marks. Films switch by nuclei and moving walls."], "members": [{"member": "Hf0.5Zr0.5O2", "r²SCAN+rVV10": 46.6, "r²SCAN": 47.7, "PBEsol": 44.1, "LDA": 39.6, "HSE06": 45.2}, {"member": "HfO2", "r²SCAN+rVV10": 67.1, "r²SCAN": 66.3, "PBEsol": 62.5, "LDA": 60.6, "HSE06": 61.7}, {"member": "ZrO2", "r²SCAN+rVV10": 31.0, "r²SCAN": 30.9, "PBEsol": 30.4, "LDA": 26.4, "HSE06": 31.0}], "agreement": {"margin": 2.0, "all methods": {"on_each_member's_sign": {"agree": 3, "disagree": 0}, "on_each_pair's_order": {"agree": 3, "disagree": 0}}, "r²SCAN against r²SCAN+rVV10": {"on_each_member's_sign": {"agree": 3, "disagree": 0}, "on_each_pair's_order": {"agree": 3, "disagree": 0}, "mean_difference": 0.0667, "mean_absolute_difference_as_percent_of_the_mean_size": 1.4, "mean_absolute_difference_in_changes_between_members_as_percent_of_their_mean_size": 5.3}, "PBEsol against r²SCAN+rVV10": {"on_each_member's_sign": {"agree": 3, "disagree": 0}, "on_each_pair's_order": {"agree": 3, "disagree": 0}, "mean_difference": -2.57, "mean_absolute_difference_as_percent_of_the_mean_size": 5.3, "mean_absolute_difference_in_changes_between_members_as_percent_of_their_mean_size": 11.1}, "LDA against r²SCAN+rVV10": {"on_each_member's_sign": {"agree": 3, "disagree": 0}, "on_each_pair's_order": {"agree": 3, "disagree": 0}, "mean_difference": -6.03, "mean_absolute_difference_as_percent_of_the_mean_size": 12.5, "mean_absolute_difference_in_changes_between_members_as_percent_of_their_mean_size": 6.6}, "HSE06 against r²SCAN+rVV10": {"on_each_member's_sign": {"agree": 3, "disagree": 0}, "on_each_pair's_order": {"agree": 3, "disagree": 0}, "mean_difference": -2.27, "mean_absolute_difference_as_percent_of_the_mean_size": 4.7, "mean_absolute_difference_in_changes_between_members_as_percent_of_their_mean_size": 15.0}}}, {"quantity": "the barrier to uniform reversal across the cation planes, in meV per formula unit", "methods_and_checks": ["DFT, from structures that the learned potential PET-MAD proposed. Each semilocal functional has its own relaxations, and any other method is a single point on those of r²SCAN+rVV10. A barrier is its top over the starting state, so it leaves out the larger climb from any lower structure on the way. Barriers have no measured values. The nearest checks against measurements follow, for r²SCAN+rVV10. The steepest slope of a uniform reversal's energy against its polarisation, on the route where it's least, against the coercive fields along c of (111) HfO2 films with Ce, Y or Zr: 7.7 times as large on 5 values (mark 50%). This missed our marks. Films switch by nuclei and moving walls."], "members": [{"member": "Hf0.5Zr0.5O2", "r²SCAN+rVV10": 146.3, "r²SCAN": 157.8, "PBEsol": 148.4, "LDA": 145.9, "HSE06": 176.1}, {"member": "HfO2", "r²SCAN+rVV10": 163.8, "r²SCAN": 175.6, "PBEsol": 164.4, "LDA": 161.9, "HSE06": 192.2}, {"member": "ZrO2", "r²SCAN+rVV10": 132.4, "r²SCAN": 144.1, "PBEsol": 135.9, "LDA": 133.7, "HSE06": 164.0}], "agreement": {"margin": 2.0, "all methods": {"on_each_member's_sign": {"agree": 3, "disagree": 0}, "on_each_pair's_order": {"agree": 3, "disagree": 0}}, "r²SCAN against r²SCAN+rVV10": {"on_each_member's_sign": {"agree": 3, "disagree": 0}, "on_each_pair's_order": {"agree": 3, "disagree": 0}, "mean_difference": 11.7, "mean_absolute_difference_as_percent_of_the_mean_size": 7.9, "mean_absolute_difference_in_changes_between_members_as_percent_of_their_mean_size": 1.0}, "PBEsol against r²SCAN+rVV10": {"on_each_member's_sign": {"agree": 3, "disagree": 0}, "on_each_pair's_order": {"agree": 3, "disagree": 0}, "mean_difference": 2.07, "mean_absolute_difference_as_percent_of_the_mean_size": 1.4, "mean_absolute_difference_in_changes_between_members_as_percent_of_their_mean_size": 9.2}, "LDA against r²SCAN+rVV10": {"on_each_member's_sign": {"agree": 3, "disagree": 0}, "on_each_pair's_order": {"agree": 3, "disagree": 0}, "mean_difference": -0.333, "mean_absolute_difference_as_percent_of_the_mean_size": 0.8, "mean_absolute_difference_in_changes_between_members_as_percent_of_their_mean_size": 10.2}, "HSE06 against r²SCAN+rVV10": {"on_each_member's_sign": {"agree": 3, "disagree": 0}, "on_each_pair's_order": {"agree": 3, "disagree": 0}, "mean_difference": 29.9, "mean_absolute_difference_as_percent_of_the_mean_size": 20.3, "mean_absolute_difference_in_changes_between_members_as_percent_of_their_mean_size": 10.2}}}, {"quantity": "the barrier on the lowest free path found, in meV per formula unit", "methods_and_checks": ["DFT, from structures that the learned potential PET-MAD proposed. Each semilocal functional has its own relaxations, and any other method is a single point on those of r²SCAN+rVV10. A barrier is its top over the starting state, so it leaves out the larger climb from any lower structure on the way. On a free path the rows of atoms needn't reverse in step, so its barrier depends on the cell's size. The main method is r²SCAN+rVV10. The other methods have only the saddle that is highest in the main one. Barriers have no measured values. The nearest checks against measurements follow, for r²SCAN+rVV10. The steepest slope of a uniform reversal's energy against its polarisation, on the route where it's least, against the coercive fields along c of (111) HfO2 films with Ce, Y or Zr: 7.7 times as large on 5 values (mark 50%). This missed our marks. Films switch by nuclei and moving walls."], "members": [{"member": "Hf0.5Zr0.5O2", "r²SCAN+rVV10": 41.0, "r²SCAN": 41.4, "PBEsol": 38.5, "LDA": 34.1, "HSE06": 39.4}, {"member": "HfO2", "r²SCAN+rVV10": 50.9, "r²SCAN": 55.5, "PBEsol": 50.3, "LDA": 49.3, "HSE06": 60.7}, {"member": "ZrO2", "r²SCAN+rVV10": 27.6, "r²SCAN": 27.9, "PBEsol": 27.0, "LDA": 22.6, "HSE06": 27.8}], "agreement": {"margin": 2.0, "all methods": {"on_each_member's_sign": {"agree": 3, "disagree": 0}, "on_each_pair's_order": {"agree": 3, "disagree": 0}}, "r²SCAN against r²SCAN+rVV10": {"on_each_member's_sign": {"agree": 3, "disagree": 0}, "on_each_pair's_order": {"agree": 3, "disagree": 0}, "mean_difference": 1.77, "mean_absolute_difference_as_percent_of_the_mean_size": 4.4, "mean_absolute_difference_in_changes_between_members_as_percent_of_their_mean_size": 18.5}, "PBEsol against r²SCAN+rVV10": {"on_each_member's_sign": {"agree": 3, "disagree": 0}, "on_each_pair's_order": {"agree": 3, "disagree": 0}, "mean_difference": -1.23, "mean_absolute_difference_as_percent_of_the_mean_size": 3.1, "mean_absolute_difference_in_changes_between_members_as_percent_of_their_mean_size": 8.2}, "LDA against r²SCAN+rVV10": {"on_each_member's_sign": {"agree": 3, "disagree": 0}, "on_each_pair's_order": {"agree": 3, "disagree": 0}, "mean_difference": -4.5, "mean_absolute_difference_as_percent_of_the_mean_size": 11.3, "mean_absolute_difference_in_changes_between_members_as_percent_of_their_mean_size": 22.7}, "HSE06 against r²SCAN+rVV10": {"on_each_member's_sign": {"agree": 3, "disagree": 0}, "on_each_pair's_order": {"agree": 3, "disagree": 0}, "mean_difference": 2.8, "mean_absolute_difference_as_percent_of_the_mean_size": 9.7, "mean_absolute_difference_in_changes_between_members_as_percent_of_their_mean_size": 48.9}}}, {"quantity": "the polarisation that reverses by the tetragonal structure, in μC/cm²", "methods_and_checks": ["DFT, from structures that the learned potential PET-MAD proposed. Each semilocal functional has its own relaxations, and any other method is a single point on those of r²SCAN+rVV10. The nearest checks against measurements follow, for r²SCAN+rVV10. The polarisation by the tetragonal route, against spontaneous ones inferred from Y-doped HfO2 films: 12% off on 3 values (mark 20%). This met our marks. That polarisation, against √3 times the remanent one of (111) HfO2 films with Ce, Y or Zr: 2.1 times as large on 5 values (mark 20%); the changes are 46% off; 2 of 2 go the right way. This missed our marks. A remanent value counts only the part of a film that is polar and switches."], "members": [{"member": "Hf0.5Zr0.5O2", "r²SCAN+rVV10": 48.9, "r²SCAN": 47.3, "PBEsol": 49.5, "LDA": 51.5}, {"member": "HfO2", "r²SCAN+rVV10": 49.2, "r²SCAN": 47.6, "PBEsol": 49.7, "LDA": 51.9}, {"member": "ZrO2", "r²SCAN+rVV10": 48.2, "r²SCAN": 46.4, "PBEsol": 48.9, "LDA": 50.4}], "agreement": {"margin": 0.3, "all methods": {"on_each_member's_sign": {"agree": 3, "disagree": 0}, "on_each_pair's_order": {"agree": 2, "disagree": 0, "too_close_to_tell": 1}}, "r²SCAN against r²SCAN+rVV10": {"on_each_member's_sign": {"agree": 3, "disagree": 0}, "on_each_pair's_order": {"agree": 2, "disagree": 0, "too_close_to_tell": 1}, "mean_difference": -1.67, "mean_absolute_difference_as_percent_of_the_mean_size": 3.4, "mean_absolute_difference_in_changes_between_members_as_percent_of_their_mean_size": 20.0}, "PBEsol against r²SCAN+rVV10": {"on_each_member's_sign": {"agree": 3, "disagree": 0}, "on_each_pair's_order": {"agree": 2, "disagree": 0, "too_close_to_tell": 1}, "mean_difference": 0.6, "mean_absolute_difference_as_percent_of_the_mean_size": 1.2, "mean_absolute_difference_in_changes_between_members_as_percent_of_their_mean_size": 20.0}, "LDA against r²SCAN+rVV10": {"on_each_member's_sign": {"agree": 3, "disagree": 0}, "on_each_pair's_order": {"agree": 2, "disagree": 0, "too_close_to_tell": 1}, "mean_difference": 2.5, "mean_absolute_difference_as_percent_of_the_mean_size": 5.1, "mean_absolute_difference_in_changes_between_members_as_percent_of_their_mean_size": 50.0}}}, {"quantity": "the polarisation that reverses across the cation planes, in μC/cm²", "methods_and_checks": ["DFT, from structures that the learned potential PET-MAD proposed. Each semilocal functional has its own relaxations, and any other method is a single point on those of r²SCAN+rVV10. The nearest checks against measurements follow, for r²SCAN+rVV10. The polarisation by the tetragonal route, against spontaneous ones inferred from Y-doped HfO2 films: 12% off on 3 values (mark 20%). This met our marks. That polarisation, against √3 times the remanent one of (111) HfO2 films with Ce, Y or Zr: 2.1 times as large on 5 values (mark 20%); the changes are 46% off; 2 of 2 go the right way. This missed our marks. A remanent value counts only the part of a film that is polar and switches."], "members": [{"member": "Hf0.5Zr0.5O2", "r²SCAN+rVV10": 66.4, "r²SCAN": 67.6, "PBEsol": 66.3, "LDA": 66.3}, {"member": "HfO2", "r²SCAN+rVV10": 67.3, "r²SCAN": 68.4, "PBEsol": 67.0, "LDA": 66.8}, {"member": "ZrO2", "r²SCAN+rVV10": 66.5, "r²SCAN": 67.7, "PBEsol": 66.3, "LDA": 66.7}], "agreement": {"margin": 0.3, "all methods": {"on_each_member's_sign": {"agree": 3, "disagree": 0}, "on_each_pair's_order": {"agree": 1, "disagree": 0, "too_close_to_tell": 2}}, "r²SCAN against r²SCAN+rVV10": {"on_each_member's_sign": {"agree": 3, "disagree": 0}, "on_each_pair's_order": {"agree": 2, "disagree": 0, "too_close_to_tell": 1}, "mean_difference": 1.17, "mean_absolute_difference_as_percent_of_the_mean_size": 1.7, "mean_absolute_difference_in_changes_between_members_as_percent_of_their_mean_size": 11.1}, "PBEsol against r²SCAN+rVV10": {"on_each_member's_sign": {"agree": 3, "disagree": 0}, "on_each_pair's_order": {"agree": 2, "disagree": 0, "too_close_to_tell": 1}, "mean_difference": -0.2, "mean_absolute_difference_as_percent_of_the_mean_size": 0.3, "mean_absolute_difference_in_changes_between_members_as_percent_of_their_mean_size": 22.2}, "LDA against r²SCAN+rVV10": {"on_each_member's_sign": {"agree": 3, "disagree": 0}, "on_each_pair's_order": {"agree": 1, "disagree": 0, "too_close_to_tell": 2}, "mean_difference": -0.133, "mean_absolute_difference_as_percent_of_the_mean_size": 0.4, "mean_absolute_difference_in_changes_between_members_as_percent_of_their_mean_size": 77.8}}}]}